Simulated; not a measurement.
{"formula": "AsF5", "space_group": "P6_3/mmc", "property": "effective masses", "method": {"name": "r²SCAN+rVV10 without spin–orbit coupling or phonons, as the bare bands' conductivity masses, averaged over each edge's carriers at 300 K", "program": "The DFT code and BoltzTraP2 26.3.1"}, "notes": ["A carrier's mass is the harmonic mean over directions.", "The distance to the next band is the least at one k-point, among the states within 0.1 eV of the edge.", "Spin–orbit coupling splits a degenerate valence top, and can make the holes' density-of-states mass lighter.", "The remaining notes are on the crystal's structure and ground state.", "In a crystal of molecules, the gap in r²SCAN+rVV10 was typically 35 to 45% narrower than by G₀W₀ in our tests."], "caution": "Some of these results are doubtful; see the notes after them.", "values": {"electron_mass_mₑ": 0.84, "electron_masses_by_direction_mₑ": {"in the ab plane": 0.84, "along c": 0.82}, "electron_density_of_states_mass_mₑ": 0.82, "effective_density_of_conduction_states_at_300_K_per_cm3": 1.9e+19, "conduction_bottom_at": "Γ", "distance_to_the_next_conduction_band_eV": 0.92, "hole_mass_mₑ": 15, "hole_masses_by_direction_mₑ": {"in the ab plane": 20, "along c": 11}, "hole_density_of_states_mass_mₑ": 19, "effective_density_of_valence_states_at_300_K_per_cm3": 2.1e+21, "valence_top_at": "Γ", "distance_to_the_next_valence_band_eV": 0.0}, "structure": {"cell": {"a": 5.571, "c": 6.125}, "sites": [["As", "2c", "1/3", "2/3", 0.25], ["F", "4f", "1/3", "2/3", 0.5307], ["F", "6h", 0.1597, 0.3194, 0.25]], "relaxed_in": "r²SCAN+rVV10", "starting_structure": "a measured one from the Crystallography Open Database"}, "ground_state": {"method": "r²SCAN+rVV10", "program": "dft", "energy_above_hull_meV_per_atom": 0, "magnetic_order": "none"}, "notes_on_the_results": {"notes": ["Two bands meet at the valence top, to within 5 meV.", "The remaining notes are on the crystal's structure and ground state.", "Its volume ends 11% smaller than in the measured structure from which it began. The calculation leaves out thermal and zero-point expansion.", "Only estimates put some other structures of this formula higher, so one may still be lower. They rest partly on a stored DFT result in the DFT code's r²SCAN+rVV10, and partly on a structure that a learned potential relaxed, and DFT didn't."], "on_the_method": {"known_error": "We have no test on crystals of molecules or on bands as narrow as its holes', whose masses depend strongly on the functional, and whose real carriers often hop as small polarons."}}, "run_times": {"this_property": ["r²SCAN+rVV10 single point with band energies, 3 runs (12 atoms, 4×4×4 k-mesh): from 7 s (bands at 20 k-points) to 8 s (bands at 45 k-points) on 4 vCPUs (AMD EPYC), summing to 23 s.", "r²SCAN+rVV10 single point with band energies, 2 runs (12 atoms, 4×4×4 k-mesh, bands at 320 k-points): 5 to 12 s each on 16 vCPUs.", "BoltzTraP2, band interpolation and Boltzmann transport (12 atoms, 5 bands, 85 irreducible k-points): 4 s on 4 vCPUs (AMD EPYC).", "Together these used 6.3 vCPU-minutes."]}}